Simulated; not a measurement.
{"formula": "Ni8GaGe2", "space_group": "C2/m", "property": "optical response and colour of a metal", "method": {"name": "r²SCAN", "program": "dft", "known_error": "In our tests on 21 metals, its reflectance near 633 nm missed the measured one by 4 percentage points in the median, but by 19 to 28 in copper, TiN and AuAl₂, and in an earlier test by 38 in VN."}, "notes": ["The spectrum is that of independent particles, without local fields or spin–orbit coupling. The free electrons' damping isn't calculated, but taken as 0.1 eV. The transitions between bands are smeared by 0.1 eV, and their lifetimes, which would smooth peaks and dips, are left out.", "A reflectance is a flat surface's at normal incidence, and the colour is that of its mirror reflection in daylight. They and ε are means over polarisations. The film is free-standing and has that mean ε, and the sunlight is AM1.5G. The sphere is far smaller than the wavelength, and a value for a range is a mean over photon energy.", "The lowest plasmon is taken as the first energy at which ε₁ rises through zero with an ε₂ under 2, or under 5 if that zero is sharp. The strongest peak of energy loss can lie far higher. Over 8 eV ε₁ often grazes zero, so the plasmon can be many eV wide, and another zero could have counted. Its energy hasn't been tested against measurement."], "values": {"unscreened_plasma_energy_of_free_electrons_eV": 4.3, "least_unscreened_plasma_energy_over_polarisations_eV": 4.06, "polarisation_of_plasmon_and_onset": "in the direction in which the crystal conducts best", "lowest_plasmon_eV": 18.13, "interband_onset_eV": null, "reflectance_percent": {"450 nm": 47, "550 nm": 54, "633 nm": 60, "650 nm": 61}, "permittivity_at_633_nm": {"ε1": -6.9, "ε2": 16}, "interband_ε2": {"0.5 eV": 73, "0.75 eV": 51, "1 eV": 36, "1.25 eV": 29, "1.5 eV": 24, "2 eV": 15, "3 eV": 9.1, "5 eV": 9.1}, "plasmonic_quality_−ε1/ε2_at_633_nm": 0.44, "colour_CIELAB": {"L*": 79, "a*": 2, "b*": 7, "C*": 7}, "sunlight_absorbed_by_an_opaque_piece_percent": 38, "daylight_through_a_10_nm_film_percent": 31, "width_of_hyperbolic_range_eV": 0.0, "absorption_of_a_small_sphere_in_water_um2_per_um3": {"400 to 700 nm": 22, "700 to 1350 nm": 5.0}, "mean_interband_ε2_from_800_to_2500_nm": 40}, "structure": {"cell": {"a": 12.812, "b": 3.624, "c": 5.667, "beta": 108.96}, "sites": [["Ni", "4i", 0.0911, 0, 0.4628], ["Ni", "4i", 0.1752, 0, 0.922], ["Ni", "4i", 0.3476, 0, 0.7806], ["Ni", "4i", 0.4638, 0, 0.2666], ["Ga", "2a", 0, 0, 0], ["Ge", "4i", 0.2903, 0, 0.3323]], "relaxed_in": "r²SCAN", "starting_structure": "a calculated one from the Alexandria database"}, "ground_state": {"method": "r²SCAN", "program": "dft", "energy_above_hull_meV_per_atom": 72, "magnetic_order": "none"}, "notes_on_the_results": {"notes": ["The free electrons' plasma energy is 4.30 eV (4.6 nearly perpendicular to the ab plane, 4.2 at 3° from a and 4.1 along b). The plasmon is given for light polarised in the direction in which the crystal conducts best. That polarisation's ε₁ first rises through zero at 3.28 eV, but with an ε₂ of 8.6 that is too damped to count as a plasmon. The lowest zero that is sharp, or has little loss, is the plasmon at 18.13 eV.", "Up to 8 eV, the mean ε₂ of the transitions between bands has a local peak of 9.6 at 5.4 eV. For light polarised in the direction in which the crystal conducts best, the ε₂ of the transitions between bands is already over 1 at 0.3 eV, the lowest energy that is looked at, so no onset is given. A clear window, in which it stays under 1 just above the plasmon, is looked for only where the plasmon lies under 5 eV.", "At 633 nm, depending on the polarisation, the reflectance runs from 58 to 63%, a contrast of 5 points.", "The absorption of a small sphere of it in water has no strong, clear peak between 0.5 and 5 eV. The sphere's plasmon needs ε₁ near −3.5 and a small ε₂.", "From 5.49 eV to 5.94 eV, ε₁ is negative for one polarisation and positive for another, and that is the widest of several such stretches. But to count as hyperbolic it has to be larger in size than ε₂ in both, and no such range is 0.05 eV wide. Within that stretch it comes nearest at 5.73 eV, where ε is −0.79 + 9.5i along a and 0.76 + 9.1i along b.", "The remaining notes are on the crystal's structure and ground state.", "Another structure of this formula, one from Alexandria in space group Immm, lies 25 meV per atom below the crystal."]}, "run_times": {"this_property": ["r²SCAN single point with independent-particle optics (11 atoms, 450 k-points, 177 bands, k·p interpolation between the k-points): 2.5 min on 16 vCPUs (Intel Xeon)."]}}